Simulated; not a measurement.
{"formula": "Ca4AlGe3", "space_group": "Pmm2", "property": "electric field gradients and quadrupole couplings", "method": {"name": "r²SCAN", "program": "dft", "known_error": "In our tests on 74 crystals, 83 quadrupole couplings of various elements lay typically 10% from the measured ones, and within 25% four times in five, though small ones can be far off."}, "notes": ["The gradients are for atoms at rest. Vzz is the tensor's principal value of largest size. A coupling is the size of eQVzz/h, for the isotope's tabulated quadrupole moment Q (Stone, IAEA, INDC(NDS)-0833, 2021). A site's number counts its element's sites in the structure's order."], "caution": "Some of these results are doubtful; see the notes after them.", "structure": {"cell": {"a": 4.095, "b": 4.558, "c": 10.928}, "sites": [["Ca", "1a", 0, 0, 0], ["Ca", "1b", 0, 0.5, 0.4903], ["Ca", "1c", 0.5, 0, 0.2687], ["Ca", "1d", 0.5, 0.5, 0.772], ["Al", "1a", 0, 0, 0.6972], ["Ge", "1b", 0, 0.5, 0.2065], ["Ge", "1c", 0.5, 0, 0.5555], ["Ge", "1d", 0.5, 0.5, 0.0604]], "relaxed_in": "r²SCAN", "starting_structure": "a guess, made by putting other elements into a structure that a learned potential had relaxed, and scaling its cell"}, "values": {"sites": {"Ca1": {"Vzz_1e21_V_per_m2": 0.77, "asymmetry": 0.22, "isotope": "43Ca", "quadrupole_coupling_size_MHz": 0.763, "highest_NQR_line_MHz": 0.163}, "Ca2": {"Vzz_1e21_V_per_m2": -0.37, "asymmetry": 0.8, "isotope": "43Ca", "quadrupole_coupling_size_MHz": 0.365, "highest_NQR_line_MHz": 0.073}, "Ca3": {"Vzz_1e21_V_per_m2": 0.75, "asymmetry": 0.31, "isotope": "43Ca", "quadrupole_coupling_size_MHz": 0.745, "highest_NQR_line_MHz": 0.158}, "Ca4": {"Vzz_1e21_V_per_m2": -1.73, "asymmetry": 0.16, "isotope": "43Ca", "quadrupole_coupling_size_MHz": 1.71, "highest_NQR_line_MHz": 0.366}, "Al": {"Vzz_1e21_V_per_m2": -0.9, "asymmetry": 0.47, "Vzz_axis": "along c", "isotope": "27Al", "quadrupole_coupling_size_MHz": 3.2, "highest_NQR_line_MHz": 0.923}, "Ge1": {"Vzz_1e21_V_per_m2": -11.1, "asymmetry": 0.8, "isotope": "73Ge", "quadrupole_coupling_size_MHz": 52.7, "highest_NQR_line_MHz": 8.31}, "Ge2": {"Vzz_1e21_V_per_m2": -1.56, "asymmetry": 0.25, "isotope": "73Ge", "quadrupole_coupling_size_MHz": 7.38, "highest_NQR_line_MHz": 1.22}, "Ge3": {"Vzz_1e21_V_per_m2": -11.6, "asymmetry": 0.73, "isotope": "73Ge", "quadrupole_coupling_size_MHz": 55.2, "highest_NQR_line_MHz": 8.79}}}, "ground_state": {"method": "r²SCAN", "program": "dft", "energy_above_hull_meV_per_atom": 15, "magnetic_order": "none"}, "notes_on_the_results": {"notes": ["By Löwdin's projections, Al's p orbital along the axis of Vzz holds 0.91 electrons, and the two across it 0.80 each on average. These counts move charge from anions to cations, so they compare only between sites with like neighbours, and to about 0.03 electron. In our tests an imbalance of under 0.2 electron followed the gradient poorly.", "At Ca1, Ca2, Ca3, Ca4, Ge1, Ge2 and Ge3, a coarser mesh of k-points may change the gradient by up to a quarter, or by 0.04 × 10²¹ V/m² where it is small.", "Where the asymmetry is near 1, Vzz's sign and axis say little."]}, "run_times": {"this_property": ["r²SCAN single point with electric field gradients, 2 runs (8 atoms): 15 s (880 k-points) and 30 s (1,950 k-points) on 16 vCPUs (AMD EPYC).", "r²SCAN single point (8 atoms, 432 k-points): 33 s on 4 vCPUs (AMD EPYC).", "Together these used 14 vCPU-minutes."]}}